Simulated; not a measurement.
{"formula": "Sr2La2MgTi3O12", "space_group": "P1", "property": "Seebeck coefficient against doping and temperature", "of": {"carriers": "holes"}, "method": {"name": "Boltzmann equation at a constant relaxation time, on r²SCAN's bands with spin–orbit coupling", "program": "The DFT code and BoltzTraP2 26.3.1", "known_error": "In our only tests with gaps over 1 eV in r²SCAN, on three oxides and TiCoSb, whose gaps reach 2.2 eV, it fell short of all 14 measured coefficients, typically by a third."}, "notes": ["BoltzTraP2 interpolated the bands from 435 k-points that symmetry leaves distinct, and misses further points near the edges by about 1 meV.", "Each mass is that of one parabolic band with as many holes and the same conductivity or Seebeck coefficient.", "While one sign of carrier conducts, the coefficient depends on how the relaxation time changes with energy, and not on its length. The second set of values has scattering in proportion to the density of states, which in doped crystals missed measurements by more, nearly always falling short, and sometimes had the wrong sign.", "Doping only moves the Fermi level in the static crystal's bands, which is crude at 10²¹ per cm³. Phonon drag and polarons are left out, and whether the crystal can be so doped or so heated isn't calculated.", "The remaining notes are on the crystal's structure and ground state.", "The gap in r²SCAN is typically 20 to 30% too narrow, by our tests."], "caution": "Some of these results are doubtful; see the notes after them.", "structure": {"cell": {"a": 5.549, "b": 5.56, "c": 7.825, "alpha": 89.96, "beta": 89.98, "gamma": 90}, "sites": [["Sr", "1a", 0, 0, 0], ["Sr", "1a", 0.4732, 0.4988, 0.4889], ["La", "1a", 0.5013, 0.4953, 0.007], ["La", "1a", 0.9615, 0.988, 0.4812], ["Mg", "1a", 0.4858, 0.9971, 0.2435], ["Ti", "1a", 0.4775, 0.9972, 0.7426], ["Ti", "1a", 0.9812, 0.4954, 0.7452], ["Ti", "1a", 0.9892, 0.4964, 0.2441], ["O", "1a", 0.2049, 0.7661, 0.2789], ["O", "1a", 0.217, 0.7706, 0.7076], ["O", "1a", 0.2588, 0.2819, 0.2138], ["O", "1a", 0.2625, 0.2714, 0.7755], ["O", "1a", 0.4832, 0.9278, 0.9831], ["O", "1a", 0.5094, 0.0486, 0.5049], ["O", "1a", 0.7313, 0.7333, 0.7146], ["O", "1a", 0.7273, 0.7217, 0.2697], ["O", "1a", 0.7557, 0.2409, 0.7787], ["O", "1a", 0.7638, 0.2391, 0.2147], ["O", "1a", 0.9906, 0.5508, 0.9903], ["O", "1a", 0.9925, 0.4306, 0.4983]], "relaxed_in": "r²SCAN", "starting_structure": "a calculated one from the Materials Project"}, "values": {"net_doping_per_cm3": [1e+18, 1e+19, 1e+20, 1e+21], "seebeck_coefficient_microvolt_per_K": {"300 K": [661, 463, 268, 105], "600 K": [762, 564, 367, 185], "900 K": [820, 621, 424, 232]}, "seebeck_coefficient_with_scattering_by_density_of_states_microvolt_per_K": {"300 K": [617, 419, 227, 49], "600 K": [694, 496, 298, 109], "900 K": [747, 549, 351, 158]}, "seebeck_coefficient_by_axis_microvolt_per_K": {"best conducting": {"300 K": [659, 461, 266, 104], "600 K": [753, 555, 358, 173], "900 K": [806, 608, 410, 218]}, "second": {"300 K": [663, 464, 267, 91], "600 K": [751, 552, 355, 172], "900 K": [808, 610, 412, 222]}, "third": {"300 K": [691, 495, 317, 226], "600 K": [896, 698, 501, 304], "900 K": [914, 716, 517, 315]}}, "conductivity_over_relaxation_time_1e18_per_ohm_m_s": {"300 K": [0.0094, 0.094, 0.93, 8.4], "600 K": [0.0077, 0.077, 0.76, 7.0], "900 K": [0.006, 0.06, 0.6, 5.5]}, "conductivity_over_relaxation_time_by_axis_1e18_per_ohm_m_s": {"best conducting": {"300 K": [0.018, 0.18, 1.8, 16], "600 K": [0.014, 0.14, 1.4, 13], "900 K": [0.011, 0.1, 1.0, 9.5]}, "second": {"300 K": [0.0094, 0.094, 0.94, 8.2], "600 K": [0.0073, 0.073, 0.72, 6.4], "900 K": [0.0054, 0.054, 0.54, 4.9]}, "third": {"300 K": [0.00083, 0.0082, 0.079, 1.1], "600 K": [0.0016, 0.016, 0.16, 2.0], "900 K": [0.0021, 0.021, 0.21, 2.3]}}, "fermi_level_below_the_valence_band_top_eV": {"300 K": [-0.14, -0.08, -0.01, 0.08], "600 K": [-0.33, -0.21, -0.09, 0.05], "900 K": [-0.56, -0.38, -0.2, -0.01]}, "conductivity_mass_in_electron_masses": {"300 K": [3.0, 3.0, 3.0, 3.4], "600 K": [3.7, 3.7, 3.7, 4.0], "900 K": [4.7, 4.7, 4.7, 5.1]}, "seebeck_mass_in_electron_masses": {"300 K": [3.7, 3.7, 3.7, 3.8], "600 K": [4.0, 4.0, 4.0, 4.2], "900 K": [4.2, 4.2, 4.2, 4.2]}, "highest_power_factor_over_relaxation_time_1e10_W_per_m_K2_s": {"300 K": 9.3, "600 K": 24, "900 K": 30}, "doping_at_that_power_factor_per_cm3": {"300 K": 1e+21, "600 K": 1e+21, "900 K": 1e+21}, "seebeck_coefficient_at_that_power_factor_microvolt_per_K": {"300 K": 105, "600 K": 185, "900 K": 232}, "gap_of_these_bands_eV": 2.54}, "ground_state": {"method": "r²SCAN", "program": "dft", "energy_above_hull_meV_per_atom": 16, "magnetic_order": "none"}, "notes_on_the_results": {"notes": ["The bands have a gap of 2.54 eV, against a gap of 2.54 eV without spin–orbit coupling. r²SCAN puts empty f bands too low and filled ones too high, so these results would be unreliable if the narrow f bands of La lay near a band edge, which this calculation doesn't tell.", "Within 0.3 eV of their top, the valence bands have maxima at Γ (one valley), at Γ (one valley, 0.08 eV lower), at Γ (one valley, 0.15 eV lower), at the zone-boundary point k = (0.5, 0.5, 0) (one valley, shared by 2 bands, 0.15 eV lower) and further off at other points. Here k is in the reciprocal axes of the conventional cell. Valleys with a barrier of under 15 meV between them count as one.", "The values without an axis are for grains of all orientations side by side. In so low a symmetry the axes are the conductivity's principal ones, which are found anew at each doping and temperature. It can conduct under 5% as well along the third as it does at best, so the coefficient there is of little use.", "The highest power factor is sought among the dopings of 10¹⁷ to 10²¹ per cm³ that give the coefficient the carriers' own sign, and leave the Fermi level within 0.5 eV of the gap. At 300, 600 and 900 K it is still rising at one of those limits."]}, "run_times": {"this_property": ["r²SCAN+SOC single point with band energies, 3 runs (20 atoms, 36 k-points): from 74 s (bands at 207 k-points) to 99 s (bands at 76 k-points) on 16 vCPUs, summing to 4.2 min.", "BoltzTraP2, band interpolation and Boltzmann transport (20 atoms, 32 bands, 435 irreducible k-points): 15 s on 4 vCPUs (AMD EPYC).", "BoltzTraP2, band interpolation and search for valleys (20 atoms, 32 bands, 435 irreducible k-points): 6 s on 4 vCPUs (AMD EPYC).", "Together these used 68 vCPU-minutes."]}}